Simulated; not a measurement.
{"formula": "Pt3Cu", "space_group": "R-3m", "property": "Bader charges", "method": {"name": "r²SCAN, with Bader's analysis of the density", "program": "our DFT code", "known_error": "In our tests on over 100 crystals, our DFT code's and VASP's mean charges of an element differed by 0.01 e in the median, and by about 0.3 e at most, in perchlorates, where our DFT code's match a calculation with all the electrons."}, "notes": ["Sites are numbered by element in the order of the structure's list, and are given only where an element's atoms differ by 0.05 e or more.", "A Bader charge is not an oxidation state: in a salt it's usually smaller, and in an alloy it also counts how the atoms share the space.", "Our own script averages the atoms' charges, and gives any maximum of the density on a bond between two like atoms of a non-metal or metalloid to those atoms.", "Electrons between the atoms, as in an electride, count as an atom's unless the density has a maximum there.", "The values leave out spin–orbit coupling."], "values": {"mean_charges_e": {"Pt": -0.12, "Cu": 0.37}, "charges_of_unlike_sites_e": {"Pt1": -0.01, "Pt2": -0.18}, "mean_basin_volumes_Å3": {"Pt": 15.7, "Cu": 10.7}}, "structure": {"cell": {"a": 2.737, "c": 26.769}, "sites": [["Pt", "3a", 0, 0, 0], ["Pt", "6c", 0, 0, 0.2448], ["Cu", "3b", 0, 0, 0.5]], "relaxed_in": "r²SCAN", "starting_structure": "a calculated one from the Alexandria database"}, "ground_state": {"method": "r²SCAN", "program": "our DFT code", "energy_above_hull_meV_per_atom": 55, "magnetic_order": "none"}, "notes_on_the_results": {"notes": ["The remaining notes are on the crystal's structure and ground state.", "The crystal lies 55 meV per atom above another structure of this formula, one from Alexandria in space group Cmmm."]}, "run_times": {"this_property": ["Our DFT code, r²SCAN single point with Bader charges (4 atoms, 3,456 k-points): 24 s on 4 vCPUs (AMD EPYC)."]}}